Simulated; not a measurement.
{"formula": "Bi2Se3", "space_group": "C2/m", "property": "orbital make-up of the electronic states", "method": {"name": "r²SCAN+rVV10, with Löwdin's projections of the states", "program": "our DFT code", "known_error": "In our tests on 61 crystals, our DFT code and VASP agreed within 0.05 eV on a centre and 1 point on a share nine times in ten, but another choice of orbitals often changes a share by 10 to 60% of itself, and typically moves a centre by 0.1 eV, or by 0.3 for an early metal's d and 0.7 for a metal's p."}, "notes": ["Our DFT code projects the states on free atoms' orbitals, made orthogonal by Löwdin's method, and our own script averages over energy, so counts and shares are approximate.", "A shell's centre is the mean energy of the middle 80% of its filled states, over all its element's atoms, and its marks are the means around their 10% and 90% points. Its count includes its share of the bonds, so a formally empty shell has one too.", "Energies are from the valence-band top, and states are counted down to −17 eV. A shell may have gaps between its marks, so its centre is a mean and needn't be a level. Weight in a distant band can pull a mark far out, and the centre too.", "The shares of the highest filled and the lowest empty state are means over any states that are degenerate with them. Those within 0.3 eV can differ, since a flatter band nearby can outweigh that state.", "The rest of the states lies in shells that aren't named, such as most elements' outer s, or in no orbital, as between the atoms.", "These states are calculated without spin–orbit coupling, which would split Bi 6p and Se 4p, and could mix or swap the make-up of the band edges.", "The remaining notes are on the crystal's structure and ground state.", "A crystal with this formula and space group has been made, but this one began from another, predicted structure, and needn't have the same arrangement of atoms.", "The ground state's two gaps alone don't show whether spin–orbit coupling has inverted the bands.", "Without spin–orbit coupling, the gap in r²SCAN+rVV10 of a compound of Pb, Bi or Po can be far wider than the real one, as it is in PbTe and Bi₂Te₃.", "With spin–orbit coupling a gap in r²SCAN+rVV10 is usually too narrow, unless the bands are inverted, so it needn't be nearer the real one than the gap without."], "values": {"filled_shells": {"Bi 6s": {"electrons_per_atom": 2.0, "centre_eV": -10.2, "lower_mark_eV": -13.5, "upper_mark_eV": -3.9}, "Bi 6p": {"electrons_per_atom": 2.4, "centre_eV": null, "lower_mark_eV": null, "upper_mark_eV": -1.6}, "Se 4p": {"electrons_per_atom": 4.5, "centre_eV": -2.05, "lower_mark_eV": -4.8, "upper_mark_eV": -0.5}}, "shares_within_0.3_eV_of_the_valence_band_top_percent": {"Se 4p": 84, "Bi 6s": 11, "Bi 6p": 4, "the rest": 2}, "shares_within_0.3_eV_of_the_conduction_band_bottom_percent": {"Bi 6p": 64, "Se 4p": 21, "Bi 6s": 3, "the rest": 12}, "shares_of_the_highest_filled_state_percent": {"Se 4p": 84, "Bi 6s": 11, "Bi 6p": 3, "the rest": 3}, "shares_of_the_lowest_empty_state_percent": {"Bi 6p": 70, "Se 4p": 11, "Bi 6s": 1, "the rest": 18}}, "structure": {"cell": {"a": 14.631, "b": 4.113, "c": 9.936, "beta": 95.4}, "sites": [["Bi", "4i", 0.1193, 0, 0.472], ["Bi", "4i", 0.3125, 0, 0.8677], ["Se", "4i", 0.1261, 0, 0.9515], ["Se", "4i", 0.273, 0, 0.3394], ["Se", "4i", 0.4671, 0, 0.6913]], "relaxed_in": "r²SCAN+rVV10", "starting_structure": "a calculated one from the Open Quantum Materials Database"}, "ground_state": {"method": "r²SCAN+rVV10", "program": "our DFT code", "energy_above_hull_meV_per_atom": 33, "magnetic_order": "none"}, "notes_on_the_results": {"notes": ["Part of Bi 6p lies far down, among the s bands, which pull its lower mark down to −10.7 eV, and can pull its centre too, which comes out at −3.66 eV, so neither is given as a value.", "The remaining notes are on the crystal's structure and ground state.", "The crystal lies 33 meV per atom above another structure of this formula, a measured one (COD 9011965) in space group R-3m."]}, "run_times": {"this_property": ["Our DFT code, r²SCAN+rVV10 single point with density of states (10 atoms, 147 k-points, 1,176-point k-mesh for the density of states): 71 s on 16 vCPUs (AMD EPYC)."]}}